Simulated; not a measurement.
{"formula": "KPBr4", "space_group": "P2_1/c", "property": "relaxed structure and formation energy", "method": {"name": "r²SCAN+rVV10", "program": "dft"}, "notes": ["A learned potential took the relaxation's first steps, and DFT finished it. No distortion of lower symmetry was looked for, except any that an order of spins or orbitals brings, so the crystal may be unstable against one.", "The hull is built from a list of measured and predicted phases of these elements, in the same method. Most of those were relaxed by a learned potential and then loosely by DFT, which in a few left the potential's cell as it was.", "A label such as Br1 counts that element's sites, in the structure's order.", "The formation energy is relative to bcc K, black P (measured enthalpies usually start from red P or else from white P, which lies higher) and solid Br₂.", "Our list of phases has no other structure of this formula, so none was compared.", "The gap of a halide in r²SCAN+rVV10 is typically 25 to 35% too narrow, by our tests."], "caution": "Some of these results are doubtful; see the notes after them.", "values": {"formation_energy_eV_per_atom": -0.852, "energy_above_hull_meV_per_atom": 72, "cohesive_energy_eV_per_atom": 2.58, "band_gap_eV": 2.76, "gap_is_direct": false, "least_direct_gap_eV": 2.8, "density_g_per_cm3": 3.28, "volume_Å3_per_atom": 32.93, "magnetic_order": "none", "dimensions_of_bonding": 3, "is_polar": false, "nearest_neighbours_Å": {"P–Br": 2.26, "K–Br": 3.21}, "neighbours": {"K": "8 Br at 3.21 to 3.86 Å [2 more Br at 4.45 to 4.47 Å]", "P": "5 Br (3 at 2.26 to 2.44 and 2 at 2.77 to 2.92 Å)", "Br1": "1 P at 2.44 Å and 2 K at 3.37 and 3.38 Å", "Br2": "2 P at 2.77 and 2.92 Å (97° apart) and 2 K at 3.21 and 3.23 Å", "Br3": "1 P at 2.26 Å and 2 K at 3.64 and 3.86 Å", "Br4": "1 P at 2.37 Å and 2 K at 3.38 Å"}, "shortest_distances_of_other_pairs_Å": {"K–P": 4.18}, "lowest_mixture_of_other_formulas": [{"formula": "PBr3", "space_group": "Pnma", "share_of_atoms": 0.667, "formation_energy_eV_per_atom": -0.396, "structure_is_from": "the Materials Project"}, {"formula": "KBr", "space_group": "Fm-3m", "share_of_atoms": 0.333, "formation_energy_eV_per_atom": -1.979, "structure_is_from": "the Materials Project"}], "energy_above_that_mixture_meV_per_atom": 72}, "structure": {"cell": {"a": 7.296, "b": 10.485, "c": 11.856, "beta": 119.38}, "sites": [["K", "4e", 0.208, 0.0588, 0.2469], ["P", "4e", 0.4122, 0.6922, 0.4386], ["Br", "4e", 0.1004, 0.6833, 0.8927], ["Br", "4e", 0.2356, 0.0396, 0.9834], ["Br", "4e", 0.2885, 0.6384, 0.2289], ["Br", "4e", 0.3831, 0.1321, 0.5608]], "relaxed_in": "r²SCAN+rVV10", "before_relaxation": {"source": "a calculated one from the Alexandria database", "space_group": "P2_1/c", "cell": {"a": 7.876, "b": 11.364, "c": 11.976, "beta": 119.87}, "sites": [["K", "4e", 0.228, 0.0327, 0.2429], ["P", "4e", 0.3959, 0.6748, 0.4314], ["Br", "4e", 0.1114, 0.7166, 0.8783], ["Br", "4e", 0.2318, 0.0268, 0.9645], ["Br", "4e", 0.3167, 0.6269, 0.2268], ["Br", "4e", 0.4029, 0.1504, 0.5503]]}}, "notes_on_the_results": {"notes": ["The crystal's relaxation moved far from the starting structure.", "Through its 5 Br, P shares an edge with 1 P. That count leaves out K.", "No moments survive from a start with parallel spins.", "The band gap is indirect, from a point near k = (0.42, 0, −0.31) to a point near k = (0.17, 0, −0.44). The least direct gap lies at a point near k = (0.33, 0, −0.56). Here k is in the reciprocal axes of the conventional cell."], "on_the_method": {"known_error": "On compounds with a large volume per atom in our tests, it missed measured formation enthalpies by 0.06 eV per atom and volumes by 1.7% on average. Its competing phases and elements may have used any of our builds. Put on one zero, their energies agreed within 0.13 meV per atom in nine of ten, but about one magnetic run in fifty ended in another state."}}, "run_times": {"relaxation_and_ground_state": ["The learned potential PET-MAD, first guess at the structure, which DFT may not use (24 atoms): 14 s on 4 vCPUs (AMD EPYC).", "r²SCAN+rVV10 single point, 2 runs (24 atoms): 9 s (48 k-points) and 16 s (12 k-points, spin-polarised) on 16 vCPUs (Intel Xeon).", "r²SCAN+rVV10 relaxation, 2 runs (24 atoms): 13 s (16 k-points, 2 steps) and 27 s (12 k-points, 12 steps) on 16 vCPUs (Intel Xeon).", "r²SCAN+rVV10 single point with band energies, 3 runs (24 atoms, 16 k-points): from 13 s (bands at 27 k-points) to 52 s (bands at 63 k-points) on 16 vCPUs (Intel Xeon), summing to 81 s.", "Together these used 40 vCPU-minutes."]}}